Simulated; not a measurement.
{"formula": "Fe6CoPt12", "space_group": "R-3", "property": "orbital make-up of the electronic states", "method": {"name": "r²SCAN, with Löwdin's projections of the states", "program": "our DFT code", "known_error": "In our tests on 61 crystals, our DFT code and VASP agreed within 0.05 eV on a centre and 1 point on a share nine times in ten, but another choice of orbitals often changes a share by 10 to 60% of itself, and typically moves a centre by 0.1 eV, or by 0.3 for an early metal's d and 0.7 for a metal's p."}, "notes": ["Our DFT code projects the states on free atoms' orbitals, made orthogonal by Löwdin's method, and our own script averages over energy, so counts and shares are approximate.", "A shell's centre is the mean energy of the middle 80% of its filled states, over all its element's atoms, and its marks are the means around their 10% and 90% points. Its count includes its share of the bonds, so a formally empty shell has one too.", "Energies are from the Fermi level, and states are counted down to −12 eV. A shell may have gaps between its marks, so its centre is a mean and needn't be a level. Weight in a distant band can pull a mark far out, and the centre too.", "Densities of states are of both spins, and are converged to about 5%, except beside narrow peaks and in dips. Those at the Fermi level are averaged over about 0.1 eV, so beside a steep edge they take in its tail.", "The rest of the states lies in shells that aren't named, such as most elements' outer s, or in no orbital, as between the atoms. Most metals' empty p shells aren't projected on, so their neighbours' counts and shares take in part of that weight.", "These states are calculated without spin–orbit coupling, which would split Pt 5d.", "The remaining notes are on the crystal's structure and ground state.", "r²SCAN puts the magnetic metals Cr, Fe and Co too low in energy beside many of their compounds, so one that has been made can seem unstable, most of all where that element is among its competing phases.", "r²SCAN can give a metal moments that are too large, or that the real one lacks, and can choose the wrong order."], "values": {"filled_shells": {"Fe 3d": {"electrons_per_atom": 6.5, "centre_eV": -3.7, "lower_mark_eV": -5.8, "upper_mark_eV": -1.1}, "Co 3d": {"electrons_per_atom": 7.6, "centre_eV": -2.54, "lower_mark_eV": -4.8, "upper_mark_eV": -0.5}, "Pt 5d": {"electrons_per_atom": 9.0, "centre_eV": -3.67, "lower_mark_eV": -6.2, "upper_mark_eV": -1.2}}, "states_at_the_fermi_level_per_eV_per_atom": 0.69, "mean_states_per_eV_per_atom_in_ranges_from_the_fermi_level": {"−1.5 to 0 eV": 0.92, "−0.3 to 0 eV": 0.68, "0 to 0.3 eV": 0.68, "0 to 1.5 eV": 0.9}, "shares_at_the_fermi_level_percent": {"Fe 3d": 40, "Pt 5d": 36, "Co 3d": 7, "the rest": 17}, "states_at_the_fermi_level_per_eV_per_atom_of_its_element": {"Fe 3d": 0.87, "Co 3d": 0.97, "Pt 5d": 0.4}}, "structure": {"cell": {"a": 11.873, "c": 6.708}, "sites": [["Fe", "18f", 0.03, 0.2772, 0.3368], ["Co", "3a", 0, 0, 0], ["Pt", "18f", 0.0085, 0.1396, 0.6645], ["Pt", "18f", 0.0663, 0.5603, 0.6708]], "relaxed_in": "r²SCAN", "starting_structure": "a calculated one from the Alexandria database"}, "ground_state": {"method": "r²SCAN", "program": "our DFT code", "energy_above_hull_meV_per_atom": 51, "magnetic_order": "ferromagnetic"}, "notes_on_the_results": {"notes": ["Within 1.5 eV of the Fermi level the density of states, per eV and atom and averaged over about 0.1 eV, is highest (1.31) at the lower end of that range. Within 1.5 eV of the Fermi level it is lowest (0.59) at −0.65 eV."]}, "run_times": {"this_property": ["Our DFT code, r²SCAN single point with density of states, 2 runs (19 atoms, 12×12×12 k-mesh for the density of states, spin-polarised): 7.9 min (7×7×7 k-mesh) and 17 min (10×10×10 k-mesh) on 16 vCPUs (Intel Xeon)."]}}